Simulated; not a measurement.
{"material": "amorphous Al₀.₆Mg₀.₄O₁.₃ on monolayer WS₂", "family": "amorphous insulators on monolayer channels", "design": {"channel": "WS2", "host": "Al", "guest": "Mg", "share": 0.4, "nitrogen": 0}, "what": "one cell of amorphous Al₀.₆Mg₀.₄O₁.₃", "formula": "Al34Mg23O74", "method": "Quenched from the melt with the learned potential PET-MAD, which also gave the vibrations, and relaxed with its cell in r²SCAN (our DFT code). The gap with vibrations is from one snapshot, so its difference from the gap at rest is noisy. A gap is at Γ. It passes over one filled level for every 20 anions, and up to as many empty ones that are spread over fewer than ten atoms. The optical permittivity is from r²SCAN in VASP.", "check_against_measurements": {"summary": "This method failed its check, against 20 barriers for holes by photoemission on MoS₂ and WS₂ of one or more layers. A change of insulator was 1.31 eV off (root mean square), where 0.5 was allowed and predicting no change gives 1.28. The values were 1.0 eV off, and the worst, one each of TiO₂ and ZnO, 2.5 eV. Three changes of channel on silica were 0.95 eV off, against 0.57. Six conduction edges by internal photoemission were from 0.4 eV too low to 1.4 eV too high. These figures are from before hydrogen was tethered to the anions in the melt. The channel's gap, which the barrier for electrons subtracts, is unchecked, as are the density, the permittivity and the bonds.", "properties": {}}, "caveats": ["By our own rule, a cell is partly crystallised if its cations' strongest Bragg peak is over half a perfect crystal's. Glassy ones have 0.15 to 0.4 of it, and some lie between.", "The hybrid's gaps of these glasses can miss those of real films by about 2 eV either way. Silica's is 9.9 eV against a measured 8.9 (Afanas'ev and Stesmans, 2000)."], "quench_ps": 15.0, "partly_crystallised": false, "density_g_cm3": 2.924, "optical_permittivity_zz": 2.711, "gap_ev": {"r2scan": 4.192, "hse06": 5.218, "dielectric_dependent_pbe0": 7.123, "dielectric_dependent_pbe0_with_vibrations": 6.812}, "cations": {"Al": {"anions_around": 4.265, "median_bond_angstrom": 1.781}, "Mg": {"anions_around": 4.652, "median_bond_angstrom": 2.03}}, "largest_force_left_ev_angstrom": 0.026, "structure_from_learned_potential": {"lattice_angstrom": [[11.48, 0.0, 0.0], [0.0, 11.48, 0.0], [0.0, 0.0, 11.48]], "sites_fractional": [["O", 0.8769, 0.9819, 0.0335], ["Mg", 0.9415, 0.8815, 0.4684], ["O", 0.8166, 0.2952, 0.8792], ["O", 0.2137, 0.5607, 0.8187], ["Mg", 0.1933, 0.2514, 0.991], ["O", 0.4085, 0.1269, 0.7306], ["Al", 0.1714, 0.5194, 0.5123], ["O", 0.1694, 0.229, 0.1623], ["Al", 0.1736, 0.9633, 0.0324], ["O", 0.21, 0.2394, 0.5911], ["O", 0.0873, 0.7221, 0.7005], ["Mg", 0.8321, 0.5656, 0.8369], ["O", 0.5119, 0.7297, 0.8727], ["O", 0.5544, 0.2287, 0.2634], ["Al", 0.7479, 0.6488, 0.4169], ["Mg", 0.9194, 0.7574, 0.7072], ["O", 0.755, 0.0482, 0.2443], ["O", 0.9492, 0.1846, 0.2486], ["O", 0.8315, 0.5104, 0.0765], ["Al", 0.9622, 0.3251, 0.8664], ["O", 0.4404, 0.207, 0.969], ["Al", 0.6347, 0.9607, 0.2634], ["O", 0.1685, 0.1098, 0.3885], ["Mg", 0.7696, 0.1447, 0.8067], ["O", 0.9312, 0.0561, 0.7888], ["O", 0.3365, 0.6689, 0.0216], ["Mg", 0.7092, 0.0246, 0.0382], ["Mg", 0.6499, 0.4396, 0.4065], ["Al", 0.0772, 0.095, 0.8079], ["O", 0.0021, 0.4346, 0.2156], ["O", 0.1167, 0.8567, 0.4747], ["Al", 0.9444, 0.1863, 0.4059], ["O", 0.7851, 0.773, 0.4899], ["Al", 0.0242, 0.7256, 0.003], ["Al", 0.4963, 0.308, 0.5347], ["Mg", 0.353, 0.5332, 0.7146], ["O", 0.8024, 0.247, 0.4178], ["O", 0.6753, 0.7909, 0.7318], ["Al", 0.06, 0.3085, 0.6194], ["Al", 0.2426, 0.555, 0.9681], ["O", 0.6406, 0.3472, 0.5786], ["Mg", 0.1142, 0.8466, 0.2997], ["Al", 0.2018, 0.2625, 0.4307], ["Al", 0.4825, 0.0031, 0.5117], ["O", 0.6044, 0.4109, 0.0133], ["Mg", 0.9192, 0.0201, 0.1932], ["O", 0.9399, 0.8767, 0.2972], ["O", 0.1024, 0.8476, 0.9632], ["O", 0.5183, 0.9984, 0.359], ["Al", 0.6069, 0.8821, 0.8548], ["O", 0.6684, 0.5505, 0.8142], ["O", 0.3879, 0.5784, 0.2677], ["O", 0.7936, 0.5137, 0.4714], ["O", 0.2692, 0.2916, 0.838], ["Al", 0.7149, 0.8572, 0.5974], ["O", 0.9044, 0.3605, 0.6138], ["Al", 0.3794, 0.8091, 0.9113], ["Mg", 0.3672, 0.4143, 0.3059], ["Al", 0.8433, 0.8435, 0.9814], ["Mg", 0.1392, 0.8468, 0.7987], ["Al", 0.449, 0.149, 0.3356], ["Al", 0.8385, 0.7811, 0.2325], ["Al", 0.3194, 0.686, 0.1845], ["O", 0.9627, 0.0632, 0.503], ["O", 0.0465, 0.2873, 0.4611], ["Mg", 0.2245, 0.7715, 0.5862], ["Al", 0.6805, 0.4895, 0.1146], ["O", 0.1391, 0.9835, 0.1817], ["O", 0.4155, 0.8036, 0.2161], ["O", 0.0343, 0.5639, 0.456], ["O", 0.0473, 0.2455, 0.7648], ["Mg", 0.551, 0.6957, 0.2474], ["Al", 0.0299, 0.2838, 0.1668], ["O", 0.9121, 0.591, 0.6818], ["O", 0.3447, 0.9448, 0.5551], ["O", 0.602, 0.6199, 0.3936], ["Mg", 0.5249, 0.5782, 0.9667], ["Al", 0.6789, 0.2966, 0.9504], ["Al", 0.5874, 0.6639, 0.7514], ["Mg", 0.9911, 0.4789, 0.0334], ["O", 0.6965, 0.8482, 0.9721], ["O", 0.6026, 0.6151, 0.1131], ["O", 0.4634, 0.9449, 0.8588], ["O", 0.9824, 0.4786, 0.8577], ["Mg", 0.7266, 0.2197, 0.2523], ["O", 0.6035, 0.2561, 0.8205], ["O", 0.8626, 0.9006, 0.6334], ["Al", 0.5117, 0.1228, 0.8467], ["O", 0.9078, 0.7578, 0.0975], ["Al", 0.9209, 0.5069, 0.5528], ["O", 0.4116, 0.3606, 0.6516], ["O", 0.6509, 0.0393, 0.8622], ["Mg", 0.1107, 0.5487, 0.2971], ["O", 0.5039, 0.5971, 0.6461], ["O", 0.2856, 0.6114, 0.5532], ["O", 0.4819, 0.4173, 0.4301], ["Mg", 0.176, 0.0116, 0.5288], ["O", 0.4713, 0.1618, 0.4946], ["Al", 0.3851, 0.3498, 0.9254], ["O", 0.2836, 0.4157, 0.0259], ["O", 0.7281, 0.4179, 0.2486], ["Al", 0.414, 0.9392, 0.1488], ["O", 0.1747, 0.6985, 0.2388], ["O", 0.8437, 0.6382, 0.2907], ["Al", 0.0734, 0.567, 0.7497], ["Mg", 0.5229, 0.1701, 0.1104], ["O", 0.6033, 0.9495, 0.5784], ["O", 0.1466, 0.0871, 0.9447], ["O", 0.1108, 0.4565, 0.6398], ["O", 0.2139, 0.4293, 0.3957], ["O", 0.3203, 0.9093, 0.0278], ["O", 0.6892, 0.1948, 0.0622], ["O", 0.7827, 0.1499, 0.6412], ["O", 0.1025, 0.6001, 0.026], ["Al", 0.7774, 0.2803, 0.5654], ["Al", 0.3195, 0.2478, 0.7025], ["O", 0.4426, 0.4726, 0.8555], ["Al", 0.8939, 0.0488, 0.6399], ["Al", 0.8601, 0.4973, 0.2324], ["O", 0.0216, 0.3101, 0.0116], ["Al", 0.2167, 0.1097, 0.2444], ["O", 0.2979, 0.8108, 0.7808], ["O", 0.1562, 0.0023, 0.713], ["O", 0.327, 0.249, 0.3383], ["Mg", 0.5727, 0.4152, 0.7401], ["O", 0.3628, 0.0719, 0.2115], ["O", 0.5571, 0.9915, 0.1258], ["Mg", 0.3445, 0.9691, 0.7268], ["O", 0.9125, 0.736, 0.8826], ["Mg", 0.4529, 0.5846, 0.4784], ["O", 0.6899, 0.8164, 0.2571]]}, "structure_after_r2scan": {"lattice_angstrom": [[11.446, 0.239, 0.17], [0.239, 11.273, 0.11], [0.17, 0.11, 11.717]], "sites_fractional": [["O", 0.8686, 0.9714, 0.0506], ["Mg", 0.9436, 0.8767, 0.469], ["O", 0.8158, 0.3132, 0.864], ["O", 0.2063, 0.5648, 0.8219], ["Mg", 0.1953, 0.2521, 0.9904], ["O", 0.4095, 0.1238, 0.7265], ["Al", 0.1704, 0.5297, 0.5123], ["O", 0.1714, 0.2348, 0.1578], ["Al", 0.1864, 0.9684, 0.0375], ["O", 0.21, 0.2372, 0.5906], ["O", 0.0859, 0.7239, 0.6939], ["Mg", 0.8271, 0.4762, 0.7661], ["O", 0.5206, 0.7219, 0.8747], ["O", 0.5534, 0.2314, 0.2572], ["Al", 0.7402, 0.6638, 0.4115], ["Mg", 0.9118, 0.7595, 0.7259], ["O", 0.752, 0.0553, 0.2655], ["O", 0.952, 0.1868, 0.2518], ["O", 0.8215, 0.4967, 0.0869], ["Al", 0.9671, 0.3202, 0.8736], ["O", 0.4416, 0.1977, 0.9645], ["Al", 0.6381, 0.9619, 0.2658], ["O", 0.1457, 0.1274, 0.3835], ["Mg", 0.7662, 0.1474, 0.8098], ["O", 0.9297, 0.0518, 0.7957], ["O", 0.3379, 0.6634, 0.0182], ["Mg", 0.7035, 0.0133, 0.0209], ["Mg", 0.6473, 0.4532, 0.4181], ["Al", 0.0763, 0.0879, 0.8115], ["O", 0.9993, 0.4347, 0.2218], ["O", 0.1201, 0.8623, 0.4664], ["Al", 0.9687, 0.1846, 0.4084], ["O", 0.7833, 0.7847, 0.4828], ["Al", 0.0441, 0.7297, 0.0198], ["Al", 0.4956, 0.3078, 0.533], ["Mg", 0.3471, 0.5481, 0.7192], ["O", 0.8193, 0.2466, 0.4265], ["O", 0.6815, 0.7792, 0.7277], ["Al", 0.0591, 0.314, 0.6252], ["Al", 0.2429, 0.5499, 0.9662], ["O", 0.6395, 0.3466, 0.5717], ["Mg", 0.1196, 0.8519, 0.2968], ["Al", 0.1985, 0.2731, 0.4343], ["Al", 0.4788, 0.0039, 0.5116], ["O", 0.5946, 0.4051, 0.0229], ["Mg", 0.9084, 0.0263, 0.199], ["O", 0.9431, 0.8752, 0.2961], ["O", 0.1306, 0.8435, 0.9812], ["O", 0.518, 0.9944, 0.3613], ["Al", 0.6133, 0.8714, 0.8477], ["O", 0.6705, 0.5244, 0.7945], ["O", 0.3875, 0.5736, 0.2562], ["O", 0.7863, 0.5278, 0.4785], ["O", 0.2688, 0.2914, 0.8352], ["Al", 0.7152, 0.8589, 0.5985], ["O", 0.8953, 0.375, 0.6242], ["Al", 0.3849, 0.8102, 0.9101], ["Mg", 0.3713, 0.414, 0.3093], ["Al", 0.8522, 0.8364, 0.9856], ["Mg", 0.1341, 0.8299, 0.8111], ["Al", 0.4501, 0.148, 0.3312], ["Al", 0.8463, 0.7802, 0.2323], ["Al", 0.3176, 0.6848, 0.1772], ["O", 0.9763, 0.0643, 0.5171], ["O", 0.0427, 0.3024, 0.4725], ["Mg", 0.2163, 0.7802, 0.5842], ["Al", 0.6716, 0.4813, 0.1217], ["O", 0.1514, 0.989, 0.1845], ["O", 0.4088, 0.8033, 0.2128], ["O", 0.0338, 0.5781, 0.4555], ["O", 0.0469, 0.2421, 0.7656], ["Mg", 0.5438, 0.6936, 0.2477], ["Al", 0.0285, 0.288, 0.1663], ["O", 0.9111, 0.5976, 0.6769], ["O", 0.339, 0.9498, 0.5537], ["O", 0.5939, 0.6315, 0.398], ["Mg", 0.509, 0.5741, 0.9784], ["Al", 0.6744, 0.3057, 0.9378], ["Al", 0.5923, 0.6525, 0.752], ["Mg", 0.9737, 0.4908, 0.0197], ["O", 0.7073, 0.8394, 0.9596], ["O", 0.5945, 0.6127, 0.1149], ["O", 0.468, 0.9396, 0.8497], ["O", 0.9814, 0.4748, 0.8491], ["Mg", 0.7268, 0.2244, 0.2848], ["O", 0.601, 0.2576, 0.8154], ["O", 0.8604, 0.8995, 0.6348], ["Al", 0.5111, 0.1144, 0.8404], ["O", 0.9123, 0.7433, 0.0994], ["Al", 0.919, 0.522, 0.5461], ["O", 0.409, 0.361, 0.6496], ["O", 0.6529, 0.0301, 0.8493], ["Mg", 0.1039, 0.551, 0.2951], ["O", 0.501, 0.5986, 0.6504], ["O", 0.2838, 0.6175, 0.553], ["O", 0.4796, 0.4229, 0.4327], ["Mg", 0.1655, 0.0195, 0.5283], ["O", 0.4722, 0.1642, 0.4881], ["Al", 0.3852, 0.3433, 0.9182], ["O", 0.2864, 0.4082, 0.0215], ["O", 0.72, 0.417, 0.2616], ["Al", 0.4198, 0.9421, 0.1479], ["O", 0.1696, 0.7003, 0.2277], ["O", 0.8434, 0.6351, 0.2929], ["Al", 0.0703, 0.5697, 0.7485], ["Mg", 0.5363, 0.1804, 0.1026], ["O", 0.5949, 0.9483, 0.5854], ["O", 0.1444, 0.0883, 0.9452], ["O", 0.1128, 0.4608, 0.6386], ["O", 0.2143, 0.4361, 0.3988], ["O", 0.3366, 0.9179, 0.0257], ["O", 0.6943, 0.1847, 0.0292], ["O", 0.7874, 0.1537, 0.6477], ["O", 0.1037, 0.5882, 0.0308], ["Al", 0.7824, 0.2824, 0.5666], ["Al", 0.3167, 0.2479, 0.7001], ["O", 0.4385, 0.4737, 0.8546], ["Al", 0.8986, 0.046, 0.6481], ["Al", 0.8537, 0.4927, 0.2345], ["O", 0.0156, 0.3125, 0.0145], ["Al", 0.2179, 0.1183, 0.2466], ["O", 0.2999, 0.8049, 0.7878], ["O", 0.1542, 0.9933, 0.7168], ["O", 0.3216, 0.2463, 0.34], ["Mg", 0.5598, 0.4127, 0.7299], ["O", 0.3652, 0.0725, 0.2167], ["O", 0.5649, 0.9914, 0.1294], ["Mg", 0.342, 0.9644, 0.724], ["O", 0.9534, 0.7633, 0.8887], ["Mg", 0.4499, 0.5907, 0.4892], ["O", 0.6946, 0.8135, 0.2576]]}, "run_times": ["r²SCAN and HSE06 on the channel in our DFT code, 2 runs (3 to 12 atoms): 22 to 28 s each on 16 vCPUs (AMD EPYC, Intel Xeon).", "melt, quench and vibrations of the glass with PET-MAD, 6 runs (131 atoms): 1,795 to 3,274 s each on 4 vCPUs (AMD EPYC, Intel Xeon).", "r²SCAN relaxation of the glass in our DFT code, 6 runs (131 atoms): 74 to 202 s each on 16 vCPUs (AMD EPYC, Intel Xeon).", "levels of the glass in our DFT code, once with HSE06 and twice with dielectric-dependent PBE0, 6 runs (131 atoms): 227 to 406 s each on 16 vCPUs (AMD EPYC).", "melt and quench of the film with PET-MAD, 16 runs (150 atoms): 1,201 to 4,047 s each on 4 vCPUs (AMD EPYC, Intel Xeon).", "relaxation of the sheet on the film with PET-MAD and D3, 16 runs (186 atoms): 597 to 1,230 s each on 4 vCPUs (AMD EPYC).", "r²SCAN+rVV10 relaxation of the stack in our DFT code, 16 runs (186 atoms): 49 to 216 s each on 16 vCPUs (AMD EPYC, Intel Xeon)."]}